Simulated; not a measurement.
{"formula": "Ba2PrRuO6", "space_group": "Fm-3m", "property": "orbital make-up of the electronic states", "method": {"name": "r²SCAN, with Löwdin's projections of the states", "program": "our DFT code", "known_error": "In our tests on 61 crystals, our DFT code and VASP agreed within 0.05 eV on a centre and 1 point on a share nine times in ten, but another choice of orbitals often changes a share by 10 to 60% of itself, and typically moves a centre by 0.1 eV, or by 0.3 for an early metal's d and 0.7 for a metal's p."}, "notes": ["Our DFT code projects the states on free atoms' orbitals, made orthogonal by Löwdin's method, and our own script averages over energy, so counts and shares are approximate.", "A shell's centre is the mean energy of the middle 80% of its filled states, over all its element's atoms, and its marks are the means around their 10% and 90% points. Its count includes its share of the bonds, so a formally empty shell has one too.", "What a shell has below the lowest energy that is counted, as in the 2s bands of N, O and F, is left out, so its count can be short.", "Energies are from the valence-band top, and states are counted down to −12 eV, or −17 for Ba 5p. A shell may have gaps between its marks, so its centre is a mean and needn't be a level. Weight in a distant band can pull a mark far out, and the centre too.", "The shares of the highest filled and the lowest empty state are means over any states that are degenerate with them. Those within 0.3 eV can differ, since a flatter band nearby can outweigh that state.", "The rest of the states lies in shells that aren't named, such as most elements' outer s, or in no orbital, as between the atoms. Most metals' empty p shells aren't projected on, so their neighbours' counts and shares take in part of that weight.", "The empty d shell of Ba is projected on for the shares, and not for the counts.", "The d shells of Ba and Pr are wide enough to take in part of the neighbours' states, so their weight in the filled states can be too high.", "These states are calculated without spin–orbit coupling, which would split Ba 5p.", "The remaining notes are on the crystal's structure and ground state.", "Pr is calculated as trivalent, with its 4f electrons held in the core, so their moment and levels are left out. Its PAW file is pslibrary's, regenerated with an added f projector that was set by agreement with VASP.", "Pr's filled 4f level can really lie above the anions' bands, and narrow the gap greatly.", "r²SCAN can choose the wrong magnetic order, or give one to a crystal that really has none."], "caution": "The crystal's structure or ground state is in some doubt; see the notes after the results.", "values": {"filled_shells": {"Ba 5p": {"electrons_per_atom": 5.9, "centre_eV": -11.81, "lower_mark_eV": -12.0, "upper_mark_eV": -11.6}, "Pr 5d": {"electrons_per_atom": 1.5, "centre_eV": -3.07, "lower_mark_eV": -6.3, "upper_mark_eV": -1.3}, "Ru 4d": {"electrons_per_atom": 5.5, "centre_eV": -4.15, "lower_mark_eV": -5.5, "upper_mark_eV": -0.3}, "O 2p": {"electrons_per_atom": 5.0, "centre_eV": -2.44, "lower_mark_eV": -4.9, "upper_mark_eV": -0.9}}, "shares_within_0.3_eV_of_the_valence_band_top_percent": {"O 2p": 53, "Ru 4d": 39, "Ba 5d": 4, "Pr 5d": 1, "the rest": 3}, "shares_within_0.3_eV_of_the_conduction_band_bottom_percent": {"Ru 4d": 63, "O 2p": 18, "Pr 5d": 13, "Ba 5d": 5, "the rest": 2}, "shares_of_the_highest_filled_state_percent": {"O 2p": 55, "Ru 4d": 39, "Ba 5d": 3, "the rest": 2}, "shares_of_the_lowest_empty_state_percent": {"Ru 4d": 64, "Pr 5d": 16, "O 2p": 12, "Ba 5d": 5, "the rest": 2}}, "structure": {"cell": {"a": 8.554}, "sites": [["Ba", "8c", 0.25, 0.25, 0.25], ["Pr", "4a", 0, 0, 0], ["Ru", "4b", 0.5, 0.5, 0.5], ["O", "24e", 0.2719, 0, 0]], "relaxed_in": "r²SCAN", "starting_structure": "a calculated one from the Materials Project"}, "ground_state": {"method": "r²SCAN", "program": "our DFT code", "energy_above_hull_meV_per_atom": 0, "magnetic_order_without_4f_moments": "antiferromagnetic"}, "notes_on_the_results": {"notes": ["The highest energy at which Ba 5p holds most of the states is −11.63 eV, and the next band begins 5.70 eV above that.", "The remaining notes are on the crystal's structure and ground state.", "Without a U, the gap in r²SCAN of a compound with moments on an open d shell can be several times too narrow.", "The ground state leaves out spin–orbit coupling, which is strong on Ru, and can change or remove the moments, and with them the order and any gap."]}, "run_times": {"this_property": ["Our DFT code, r²SCAN single point with density of states, 2 runs (20 atoms, 48 k-points, 567-point k-mesh for the density of states, spin-polarised): 40 to 44 s each on 16 vCPUs (AMD EPYC).", "Of these, the runs added for the analysis of the shells (methods run: r²SCAN) used 11 vCPU-minutes.", "Of these, the runs added for the analysis of the band edges (methods run: r²SCAN) used 12 vCPU-minutes.", "A calculation may also rest on runs that weren't added for it."]}}